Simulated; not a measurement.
{"formula": "TiOF", "space_group": "P2/m", "property": "electric field gradients and quadrupole couplings", "method": {"name": "r²SCAN+U (U = 1.4 eV on Ti)", "program": "dft", "known_error": "In our tests on 74 crystals, none a known magnet or with a U, 83 quadrupole couplings lay typically 10% from the measured ones, but small ones can be far off, and in four salts with nearly degenerate d orbitals Fe's Mössbauer splittings were mostly 1.6 to 3 times too large."}, "notes": ["The gradients are for atoms at rest. Vzz is the tensor's principal value of largest size. A coupling is the size of eQVzz/h, for the isotope's tabulated quadrupole moment Q (Stone, IAEA, INDC(NDS)-0833, 2021).", "The gradients are those of the magnetic state, whose order, uneven filling of the orbitals or slight distortion can give a site a gradient or an asymmetry that the structure's symmetry forbids. Where it makes a site's atoms differ, the largest is given. An NQR line leaves out the hyperfine field of that order, which would split it.", "The remaining notes are on the crystal's structure and ground state.", "r²SCAN+U can choose the wrong magnetic order, or give one to a crystal that really has none.", "A U can give moments to a compound with one d electron that really has none, as it does the metal SrVO₃, and VO₂, whose ions really pair.", "With a U, an order of the d orbitals can distort a crystal far more than it really does."], "caution": "The crystal's structure or ground state is in some doubt; see the notes after the results.", "values": {"sites": {"Ti": {"Vzz_1e21_V_per_m2": 7.83, "asymmetry": 0.63, "Vzz_axis": "at 21° to its shortest bond (to F)", "isotope": "49Ti", "quadrupole_coupling_size_MHz": 46.8, "highest_NQR_line_MHz": 9.61}, "O": {"Vzz_1e21_V_per_m2": -3.52, "asymmetry": 0.01, "isotope": "17O", "quadrupole_coupling_size_MHz": 2.18, "highest_NQR_line_MHz": 0.654}, "F": {"Vzz_1e21_V_per_m2": 9.01, "asymmetry": 0.14}}}, "structure": {"cell": {"a": 2.859, "b": 2.957, "c": 3.948, "beta": 91.86}, "sites": [["Ti", "1a", 0, 0, 0], ["O", "1e", 0.5, 0.5, 0], ["F", "1c", 0, 0, 0.5]], "relaxed_in": "r²SCAN+U (U = 1.4 eV on Ti)", "starting_structure": "a calculated one from the Materials Project"}, "ground_state": {"method": "r²SCAN+U", "program": "dft", "energy_above_hull_meV_per_atom": 65, "magnetic_order": "antiferromagnetic"}, "notes_on_the_results": {"notes": ["The remaining notes are on the crystal's structure and ground state.", "The crystal's relaxation began in space group P4/mmm with 3 atoms in the primitive cell, and didn't keep that symmetry.", "The crystal lies 65 meV per atom above another structure of this formula, one from our own calculations in space group Pmn2_1.", "The electrons with a U may settle in several states, and this is the lowest that a search found in this cell."]}, "run_times": {"this_property": ["r²SCAN+U single point with electric field gradients (6 atoms, 3,456 k-points, spin-polarised): 36 s on 16 vCPUs (AMD EPYC)."]}}